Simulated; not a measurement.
{"formula": "NbSeO5", "space_group": "P1", "property": "spin–orbit splittings at the band edges", "method": {"name": "r²SCAN with spin–orbit coupling", "program": "dft", "known_error": "In our tests on 11 semiconductors with no atom heavier than tellurium, r²SCAN's split-off energies were typically 5% under the measured ones (in Carrier and Wei, arXiv:cond-mat/0403409), while its gaps are usually too narrow, and its spin splittings have had only one test against measurement (Sakano et al., arXiv:1205.3005)."}, "notes": ["The bands, and so the gap, were made self-consistent with spin–orbit coupling, with no atom moved.", "Coordinates of k are in the reciprocal axes of the conventional cell.", "The remaining notes are on the crystal's structure and ground state.", "In a wide-gap oxide of Ti, V, Nb, Ta, Mo or W, the gap in r²SCAN+rVV10 is typically 0 to 15% below the measured edge of absorption, by our tests."], "structure": {"cell": {"a": 5.156, "b": 5.6, "c": 7.374, "alpha": 72.08, "beta": 69.9, "gamma": 84.29}, "sites": [["Nb", "1a", 0, 0, 0], ["Nb", "1a", 0.05, 0.9428, 0.5009], ["Se", "1a", 0.4379, 0.5808, 0.204], ["Se", "1a", 0.6074, 0.3734, 0.7203], ["O", "1a", -0.0115, 0.8737, 0.7832], ["O", "1a", 0.2018, 0.6299, 0.4163], ["O", "1a", 0.3163, 0.7763, 0.018], ["O", "1a", 0.2765, 0.2961, 0.8083], ["O", "1a", 0.3558, 0.1004, 0.4144], ["O", "1a", 0.6402, 0.674, 0.6306], ["O", "1a", 0.7037, 0.7552, 0.1838], ["O", "1a", 0.721, 0.2718, 0.9185], ["O", "1a", 0.7626, 0.239, 0.5423], ["O", "1a", 0.9804, 0.0767, 0.23]], "relaxed_in": "r²SCAN+rVV10", "starting_structure": "a calculated one from the Alexandria database"}, "values": {"r²SCAN_gap_without_the_coupling_eV": 3.18, "r²SCAN_gap_with_the_coupling_eV": 3.16, "valence_top_at": "near k = (0.33, −0.27, 0.5)", "conduction_bottom_at": "near k = (0.46, 0.04, −0.02)", "valence_spin_splitting_meV": 3, "conduction_spin_splitting_meV": 14, "conduction_spin_splitting_coefficient_α_eV_Å": 0.11}, "ground_state": {"method": "r²SCAN+rVV10", "program": "dft", "energy_above_hull_meV_per_atom": 56, "magnetic_order": "none"}, "notes_on_the_results": {"notes": ["Without the coupling, neither edge is a threefold level that lies clear of the other bands, so no split-off energy is given.", "Spins at the valence edge: the band's two branches lie 3.2 meV apart. The edge is a valley away from the k-points at which time reversal makes them meet, so it has no linear coefficient.", "Spins at the conduction edge: the band's two branches lie 14 meV apart. The edge lies 0.075 Å⁻¹ from the zone-boundary point k = (0.5, 0, 0), where time reversal makes them meet, and 4.4 meV lower than the band there. Near that point they part by 2αk, with a linear coefficient α of 0.11 eV Å roughly along [3 −1 −1] and next to nothing across it. The spins keep mostly to one axis, along [3 1 2]. Their component along it makes up 99% of their squared length, with each direction of k weighted by its splitting squared. Rashba's pattern makes up 43% of the spins' squared length, with the same weights."]}, "run_times": {"this_property": ["r²SCAN single point (14 atoms, 48 k-points): 13 s on 4 vCPUs (AMD EPYC).", "r²SCAN single point (14 atoms, 225 k-points): 13 s on 16 vCPUs (AMD EPYC).", "r²SCAN single point with band energies, 2 runs (14 atoms, 48 k-points): 10 s (bands at 59 k-points) and 17 s (bands at 191 k-points) on 16 vCPUs (AMD EPYC).", "r²SCAN single point with band energies (14 atoms, 48 k-points, bands at 15 k-points): 14 s on 4 vCPUs (AMD EPYC).", "r²SCAN+SOC single point with band energies (14 atoms, 48 k-points, with a search for the band edges over many further k-points): 32 s on 16 vCPUs (AMD EPYC).", "Together these used 21 vCPU-minutes."]}}